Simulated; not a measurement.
{"formula": "Cu3Ga3Te4Se2", "space_group": "C2", "property": "point defect", "of": {"defect": "N on Se's site", "site": ["Se", "4c", 0.1649, 0.7494, 0.6637]}, "method": {"name": "r²SCAN+rVV10 supercell at one k-point, searched from several starting structures in PBEsol, corrected for its size, and set against HSE06's band edges", "program": "VASP 6.6.1, with our DFT code for the band edges and the permittivity, and pydefect 0.10.1 for the correction", "known_error": "Twenty-four acceptors' levels were 0.26 eV from measured ones on average, and mostly too deep; formation energies were 0.5 eV off for Schottky and Frenkel pairs, nearly all in halides, and a like calculation of neutral oxygen vacancies was 0.8 eV off."}, "notes": ["Charges from +1 to −1 were calculated, in a supercell of 96 atoms whose images lie 11.7 Å apart. There, at one mean-value k-point, away from Γ, VASP relaxed 13 defect structures with PBEsol, and then, with r²SCAN+rVV10, the best at each charge that the defect held. A relaxation stops, often at its first step in the second functional, once it is predicted to gain under 4 meV more in the first or 8 meV in the second, and that gain is counted. One that runs out of steps may have up to 50 meV left. The size correction (after Kumagai and Oba) uses a static permittivity of 12.6 to 13.5 by axis. Of three sites it is on the one that is lowest at a charge of −1, by 0.00 and 0.13 eV in PBEsol. Its other charges were started only there, and on another site its levels may differ.", "N₂ is taken as no richer than at 1000 K and 1 bar, and all else is at 0 K.", "Only the nearest neighbours are listed, so longer bonds may be left out.", "The remaining notes are on the crystal's structure and ground state.", "r²SCAN+rVV10 puts Cu's and Ag's filled d levels too high, so such a compound's gap is typically 0.6 to 1.1 eV too narrow, and can close.", "With spin–orbit coupling a gap in r²SCAN+rVV10 is usually too narrow, so it needn't be nearer the real one than the gap without."], "caution": "Some of these results are doubtful; see the notes after them.", "values": {"host_band_gap_eV": 1.31, "stable_charges": [0, -1], "transition_levels": [{"charges": "0/-1", "above_valence_band_eV": 0.03, "below_conduction_band_eV": 1.28, "kind": "shallow acceptor"}], "formation_energy_with_fermi_level_at_valence_band_top_eV": {"0": 2.41, "-1": 2.44}, "formation_energy_with_fermi_level_in_mid_gap_eV": 1.79, "growth_for_these_energies": {"favours_the_defect": "most", "chemical_potentials_from_elements_at_0_K_eV": {"N": -1.03, "Se": -0.89}, "in_equilibrium_with": ["the phases into which the crystal would decompose, in its place", "N₂ gas at 1000 K and 1 bar", "solid CuGaSe₂ from the Materials Project", "solid Cu₅Ga (structure by analogy)", "solid GaSe from the Materials Project"]}}, "structure": {"cell": {"a": 35.382, "b": 5.875, "c": 5.86, "beta": 99.27}, "sites": [["Cu", "4c", 0.0363, 0, 0.2854], ["Cu", "4c", 0.1253, 0.5145, 0.3844], ["Cu", "4c", 0.2057, 0.5201, 0.9399], ["Ga", "4c", 0.0385, 0.498, 0.7887], ["Ga", "4c", 0.1246, 0.9961, 0.865], ["Ga", "4c", 0.2066, 0.9907, 0.4686], ["Te", "4c", 0.0812, 0.2501, 0.5629], ["Te", "4c", 0.0811, 0.7529, 0.0913], ["Te", "4c", 0.1663, 0.2633, 0.1652], ["Te", "4c", 0.2499, 0.2538, 0.7637], ["Se", "2a", 0, 0.2501, 0], ["Se", "2b", 0, 0.7478, 0.5], ["Se", "4c", 0.1649, 0.7494, 0.6637]], "relaxed_in": "r²SCAN+rVV10", "starting_structure": "a calculated one from the Materials Project"}, "ground_state": {"method": "r²SCAN+rVV10", "program": "our DFT code", "energy_above_hull_meV_per_atom": 17, "magnetic_order": "none"}, "notes_on_the_results": {"notes": ["Aligned by the mean electrostatic potential, HSE06's valence-band top lies 0.45 eV below r²SCAN+rVV10's, and its conduction-band bottom 0.22 eV above r²SCAN+rVV10's, whose gap is 0.64 eV with the supercell's settings. These values leave out spin–orbit coupling, which narrows the ground state's gap by 0.13 eV. Unless it is said below, a deep level stays put while those edges move, so its depth changes by that edge's shift.", "The level (0/−1) is shallow: no deeper state of its hole was found by a search that began in PBEsol, and a hydrogen-like model with a calculated band mass of 0.36 free-electron masses binds it by roughly 0.029 eV.", "At a charge of −1, it has 2 Ga at 1.92 Å and 2 Cu at 1.97 Å, where Se had 2 Cu at 2.41 Å and 2 Ga at 2.46 Å.", "These energies put the crystal 17 meV per atom above its competing phases of other formulas, which is within the functional's error, so it is taken as level with them, which narrows the chemical potentials' range or fixes them.", "These numbers aren't settled, and are only for information. With the Fermi level at the valence-band top, the formation energy came out at 7.93 eV at a charge of +1.", "The remaining notes are on the crystal's structure and ground state.", "The ground state's band edges weren't searched for again with spin–orbit coupling, so its gap with that may be too wide."]}, "run_times": {"this_property": ["Our DFT code, r²SCAN single point (24 atoms, 20 k-points): 29 s on 4 vCPUs (AMD EPYC 9R45).", "Our DFT code, r²SCAN single point (24 atoms, 80 k-points): 26 s on 16 vCPUs (AMD EPYC).", "Our DFT code, r²SCAN single point with band energies, 3 runs (24 atoms): from 54 s (35 k-points, bands at 4 k-points) to 5.1 min (42 k-points, bands at 62 k-points) on 4 vCPUs (Intel Xeon), summing to 7.1 min.", "Our DFT code, HSE06 single point with band energies (24 atoms, 25 k-points, bands at 1 k-point): 7.7 min on 32 vCPUs (Intel Xeon).", "Our DFT code, r²SCAN DFPT Γ-point phonons, permittivity and Born charges with their ground state (24 atoms, 80 k-points, further k-points of its own for the field's response): 12 min on 16 vCPUs (AMD EPYC).", "pydefect, finite-size charge corrections, 11 runs: 2 to 4 s each on 4 vCPUs (Intel Xeon), summing to 25 s.", "Its runs, timed or not, include those on the perfect crystal, and any on an element, but not those behind its hull of competing phases."]}}